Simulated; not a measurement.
{"property": "XPS core-level shifts at a defect", "host": "diamond", "formula": "C", "space_group": "Fd-3m", "defect": "Se on a site of C", "symbol": "Se_C(0)", "charge": 0, "series": ["Core-level shifts of Se in diamond", "Core-level shifts of the host's atoms around a guest on a site of C in diamond"], "method": "Every value is calculated by DFT, and not measured, in the plane-wave PAW program VASP 6.6.1. The cell has 216 sites, on a lattice from r²SCAN in our DFT code, with one mean-value k-point, a cutoff of 410 eV and the PAW files C and Se_GW. The start is the lowest state of this charge in an earlier search of many sites, shapes and spins, in r²SCAN and HSE06. Its relaxation is in the meta-GGA r²SCAN, as a closed shell. That state's bonds, charges and core levels are used to choose at most three atoms, within 5.5 Å of the defect. On that structure, r²SCAN, the screened hybrid HSE06 and the GGA PBEsol give each one's binding energy as the difference of two total energies (ΔSCF), without and with a whole core hole. Its electron leaves the cell, the valence electrons relax, and the atoms and the other core electrons are held. The hole has no spin, and there is no spin–orbit coupling. Such an energy holds a constant of the PAW file, so only its shift is given, from a reference in the same supercell. Our own code aligns each cell with the perfect one by its far atoms' core levels, and takes out the potential of a charged defect's images, as Kumagai and Oba's point charges (Phys. Rev. B 89, 195205) in the crystal's calculated static permittivity. The warm-ups start from neutral atoms' density, which in a charged cell draws a harmless warning from VASP's mixer (BRMIX).", "definitions": "A positive shift is to a higher binding energy. It's that between two peaks of one sample, with one Fermi level, in the limit of few defects. A defect that moves the Fermi level also moves all the peaks together, which isn't counted. A charged defect's own potential is counted, with no screening by free carriers or by a nearby defect of the other sign. The initial-state part is from the Kohn–Sham core level in the ground state, and the screening part is the rest, which is negative where the electrons screen the hole better than at the reference. The final state is the one that an SCF with a closed shell reached, and there are no satellites, widths or intensities. Few atoms lie beside a dilute defect, so a shift doesn't show that its peak could be seen. A small v is a vacancy.", "lab_check": "This method missed its lab check, whose mark was a mean miss of 25%. On 36 shifts of a host's atom with one or two known bonds changed, r²SCAN's mean miss was 0.63 eV, or 56% of the measured shifts' mean size (59% in HSE06 and 52% in PBEsol). Of the 34 that were measured at 0.3 eV or more, it gave 33 the right sign and 1 almost no shift, but it gave the smaller shift of Si–H in silicon the wrong sign. All are lines of O, C, Si, Ge or As, so no metal's line was checked, and none was measured at a lone defect in a bulk crystal. They are of the same bond at a surface, at an interface or in a film, where its strain, screening and charge differ. Our shift was too large in 13 of the 14 where our defect was charged (mostly O–H), and too small in 15 of the 22 where it was neutral. On 6 shifts between two forms of a guest, mostly in heavily doped or implanted samples, r²SCAN's mean miss was 2.55 eV (89%), with every sign right. Most of that miss is from two shifts in SiO₂ between forms of opposite charge, which it made about 2.5 times too large.", "known_error": "In our tests in r²SCAN, a cell about twice as large moved 35 shifts at 16 charged defects by a mean 0.02 eV (1.5% of their mean size) and at most 0.08, and 12 shifts at 6 neutral ones by a mean 0.04 eV (6%) and at most 0.15, at a deep defect in silicon. A cutoff of 600 eV with harder PAW files for the light elements moved 20 shifts by a mean 0.01 eV (0.7%). Like atoms' core levels in the perfect cells differ by up to 0.04 eV, and mostly by under 0.01, so a shift of under 0.1 eV means little. Searching 47 defects again, with three times the random moves, found a state that was over 0.1 eV lower at 5 of their 154 stable charges (3%), all in oxides.", "notes": ["With one k-point, atoms that should be alike beside a deep defect in silicon can differ in their places and shifts, and the most shifted of them is the one given. This host has shown the same error."], "lines": [{"line": "Se 3d", "atom": "Se1", "which": "the defect's own Se", "neighbours_in_r²SCAN": "7 C at 1.83 to 2.38 Å", "against": "the line of Se_C(+2) in the same crystal", "shift_eV": {"r²SCAN": -4.84, "HSE06": -5.01, "PBEsol": -4.68}, "agreement_between_methods": "The three methods agree on the sign. They span 0.33 eV, or 7% of their mean size.", "parts_in_r²SCAN_eV": {"initial_state": -4.56, "screening": -0.28}, "alignment_and_images_included_in_r²SCAN_eV": -1.26, "reference_sites_in_r²SCAN": [{"neighbours": "4 C at 1.78 Å"}]}, {"line": "C 1s", "atom": "C3", "which": "the C whose bonds the defect changes most, or one of several such, which is on or near a site of its own, 1.8 Å from the nearest part of the defect", "neighbours_in_r²SCAN": "3 C at 1.47 to 1.55 Å and 1 Se at 1.83 Å", "against": "the line of C in the perfect crystal", "shift_eV": {"r²SCAN": -1.65, "HSE06": -1.83, "PBEsol": -1.55}, "agreement_between_methods": "The three methods agree on the sign. They span 0.28 eV, or 17% of their mean size.", "parts_in_r²SCAN_eV": {"initial_state": -0.6, "screening": -1.05}, "alignment_and_images_included_in_r²SCAN_eV": 0.13, "reference_sites_in_r²SCAN": [{"neighbours": "4 C at 1.54 Å"}]}, {"line": "C 1s", "atom": "C19", "which": "of the C at and around the defect, the one with the largest positive initial-state shift, which is on or near a site of its own, 2.7 Å from the nearest part of the defect", "neighbours_in_r²SCAN": "4 C at 1.53 to 1.55 Å", "against": "the line of C in the perfect crystal", "shift_eV": {"r²SCAN": 0.29, "HSE06": 0.3, "PBEsol": 0.29}, "agreement_between_methods": "The three methods agree on the sign. They span 0.01 eV, or 3% of their mean size.", "parts_in_r²SCAN_eV": {"initial_state": 0.35, "screening": -0.06}, "alignment_and_images_included_in_r²SCAN_eV": 0.13, "reference_sites_in_r²SCAN": [{"neighbours": "4 C at 1.54 Å"}]}], "structure_in_r²SCAN": {"shape": "One Se lies on a 4-fold site of C, with 7 C at 1.83 to 2.38 Å.", "largest_force_eV_per_Å": 0.01, "triplet_above_the_closed_shell_at_this_structure_and_k_point_eV": 0.93, "nearest_and_most_shifted_atoms": {"columns": "atom, x, y and z (Å from the defect's middle), and initial-state shift (eV; C 1s and Se 3d) from its own site in the perfect crystal, or for one of the defect's own atoms from its reference", "rows": ["Se1 0.000 0.000 0.000 -4.56", "C2 1.302 0.910 0.911 -0.57", "C3 -0.909 0.913 -1.302 -0.60", "C4 -0.909 -1.303 0.913 -0.60", "C5 1.089 -1.087 -1.087 +0.23", "C6 -1.673 1.676 -0.197 +0.14", "C7 -1.673 -0.197 1.676 +0.14", "C8 0.198 1.675 1.675 +0.15", "C9 -1.687 -0.122 -2.003 +0.11", "C10 -1.687 -2.003 -0.122 +0.11", "C11 0.125 1.690 -2.003 +0.11", "C12 2.004 1.689 -0.123 +0.11", "C13 0.125 -2.003 1.690 +0.10", "C14 2.004 -0.123 1.689 +0.11", "C15 -2.519 0.728 0.728 +0.20", "C16 -0.726 2.521 0.728 +0.20", "C17 0.132 -1.932 -1.932 +0.34", "C18 1.934 -0.131 -1.932 +0.35", "C19 1.934 -1.932 -0.130 +0.35"]}, "references": {"Se_C(+2)": "One Se lies on a 4-fold site of C, with 4 C at 1.78 Å."}, "primitive_cell_Å": ["0.0000 1.7799 -1.7799", "-1.7799 -1.7799 0.0000", "0.0000 1.7799 1.7799"], "supercell_matrix": [[-3, 0, 3], [-3, 0, -3], [-3, -6, -3]], "nearest_image_Å": 10.7}, "run_times": ["r²SCAN relaxation in VASP, with core levels and a triplet's single point, 2 runs (216 atoms): 313 to 339 s each on 16 vCPUs (AMD EPYC).", "r²SCAN relaxation of the perfect cell in VASP, with core levels and Bader charges (216 atoms): 156 s on 16 vCPUs (AMD EPYC).", "r²SCAN single point in VASP, and its Bader charges in critic2 (216 atoms): 141 s on 16 vCPUs (AMD EPYC).", "r²SCAN single points without a core hole and with each, in VASP, from a semilocal warm-up, 3 runs (216 atoms): 157 to 429 s each on 16 vCPUs (AMD EPYC).", "HSE06 single point without a core hole, in VASP, from a semilocal warm-up, 3 runs (216 atoms): 367 to 518 s each on 16 vCPUs (AMD EPYC).", "HSE06 single point with a core hole, in VASP, from a semilocal warm-up, 5 runs (216 atoms): 310 to 431 s each on 16 vCPUs (AMD EPYC).", "PBEsol single points without a core hole and with each, in VASP, from a semilocal warm-up, 3 runs (216 atoms): 113 to 177 s each on 16 vCPUs (AMD EPYC, Intel Xeon).", "PBEsol single point without a core hole, in VASP, from a semilocal warm-up (216 atoms): 80 s on 16 vCPUs (AMD EPYC)."]}